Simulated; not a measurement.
{"formula": "AuInS", "space_group": "P2_1/c", "property": "point defect", "of": {"defect": "interstitial In"}, "method": {"name": "r²SCAN supercell at one k-point, searched from several starting structures in PBEsol, corrected for its size, and set against HSE06's band edges", "program": "VASP 6.6.1, with our DFT code for the band edges and the permittivity, and pydefect 0.10.1 for the correction"}, "notes": ["Charges from +1 to −1 were calculated, in a supercell of 48 atoms whose images lie 9.9 Å apart. There, at one mean-value k-point, away from Γ, VASP relaxed seven defect structures with PBEsol, and then, with r²SCAN, the best at each charge that the defect held. A relaxation stops, often at its first step in the second functional, once it is predicted to gain under 4 meV more in the first or 8 meV in the second, and that gain is counted. One that runs out of steps may have up to 50 meV left. The size correction (after Kumagai and Oba) uses a static permittivity of 12 to 25 by axis.", "Only its likeliest places were calculated, so a lower one may have been missed. Only the nearest neighbours are listed, so longer bonds may be left out.", "The remaining notes are on the crystal's structure and ground state.", "The gap in r²SCAN is typically 20 to 30% too narrow, by our tests."], "caution": "Some of these results are doubtful; see the notes after them.", "structure": {"cell": {"a": 6.608, "b": 6.419, "c": 7.206, "beta": 114.58}, "sites": [["Au", "4e", 0.2342, 0.2417, 0.2561], ["In", "4e", 0.3674, 0.6139, 0.1963], ["S", "4e", 0.1397, 0.6263, 0.8017]], "relaxed_in": "r²SCAN", "starting_structure": "a calculated one from the Alexandria database"}, "values": {"host_band_gap_eV": 1.39, "stable_charges": null, "transition_levels": [{"charges": "+1/0", "above_valence_band_eV": 1.37, "below_conduction_band_eV": 0.02, "kind": "shallow donor"}], "formation_energy_with_fermi_level_at_valence_band_top_eV": {"+1": 1.08, "0": 2.44, "-1": 3.95}, "formation_energy_with_fermi_level_in_mid_gap_eV": 1.77, "growth_for_these_energies": {"favours_the_defect": "most", "chemical_potentials_from_elements_at_0_K_eV": {"In": -0.56}, "in_equilibrium_with": ["the phases into which the crystal would decompose, in its place", "solid AuIn from our own calculations", "solid Au₁₀In₃ from the Materials Project"]}}, "ground_state": {"method": "r²SCAN", "program": "our DFT code", "energy_above_hull_meV_per_atom": 42, "magnetic_order": "none"}, "notes_on_the_results": {"notes": ["Aligned by the mean electrostatic potential, HSE06's valence-band top lies 0.21 eV below r²SCAN's, and its conduction-band bottom 0.05 eV above r²SCAN's, whose gap is 1.13 eV with the supercell's settings. These values leave out spin–orbit coupling, which hardly changes the ground state's gap. Unless it is said below, a deep level stays put while those edges move, so its depth changes by that edge's shift.", "The level (+1/0) is shallow: no deeper state of its electron was found by a search that began in PBEsol, and a hydrogen-like model with a calculated band mass of 0.41 free-electron masses binds it by roughly 0.018 eV. No negative state was found to be stable in the gap (though the crossing (+1/−1) lies only 0.05 eV inside the conduction band).", "At a charge of +1, it has 2 Au at 2.72 to 2.77 Å, 3 S at 2.73 to 2.96 Å and 3 In at 3.05 to 3.24 Å.", "At a charge of −1 it or the atoms near it can rearrange, but the best such structure that was found misses being stable by 0.12 eV where it comes nearest: it has 3 S at 2.66 to 2.95 Å, 2 Au at 2.81 to 2.93 Å and 2 In at 3.02 to 3.19 Å, and one In atom has moved 1.2 Å away from it.", "These energies put the crystal 42 meV per atom above its competing phases of other formulas, so it is taken as level with them, which narrows the chemical potentials' range or fixes them. From its element at 0 K, whatever else that would form, it costs 0.56 eV less.", "A separate search, for the crystal's doping limits, found this defect lower, with a formation energy at the valence-band top of −0.16 eV at a charge of +3 and 0.40 eV at +2. So which charges are stable isn't settled, nor is any level or energy that this undercuts.", "These numbers aren't settled, and are only for information. The charges that came out stable are +1 and 0."], "on_the_method": {"known_error": "This sort of defect wasn't checked systematically, but donors' levels deeper than 0.1 eV were 0.4 eV from measured ones on average, and anion vacancies' 0.6 eV; formation energies were 0.5 eV off for Schottky and Frenkel pairs, nearly all in halides, and a like calculation of neutral oxygen vacancies was 0.8 eV off."}}, "run_times": {"this_property": ["Our DFT code, r²SCAN single point (12 atoms, 36 k-points): 12 s on 4 vCPUs (Intel Xeon).", "Our DFT code, HSE06 single point with band energies (12 atoms, 64 k-points, bands at 7 k-points): 3.3 min on 16 vCPUs (AMD EPYC).", "Our DFT code, r²SCAN single point with band energies (12 atoms, 80 k-points, bands at 4 k-points): 20 s on 4 vCPUs (Intel Xeon).", "Our DFT code, r²SCAN DFPT Γ-point phonons, permittivity and Born charges with their ground state (12 atoms, 90 k-points, 7×7×7 k-mesh for the density and further k-points of its own for the field's response): 2.1 min on 16 vCPUs (AMD EPYC).", "pydefect, finite-size charge corrections, 7 runs: 1 to 2 s each on 4 vCPUs (AMD EPYC), summing to 13 s.", "Its runs, timed or not, include those on the perfect crystal, and any on an element, but not those behind its hull of competing phases."]}}